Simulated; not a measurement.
{"formula": "AgNi2GaF8", "space_group": "Cmmm", "property": "band gap", "method": {"name": "HSE06, without phonons or spin–orbit coupling", "program": "dft", "known_error": "In our tests on 44 magnetic insulators of 3d metals, HSE06 missed the measured gap, mostly an edge of absorption, by 0.7 eV on average, and was usually too wide."}, "notes": ["Excitations within a partly filled d shell can absorb light far below this gap.", "Coordinates of k are in the reciprocal axes of the conventional cell.", "The remaining notes are on the crystal's structure and ground state.", "r²SCAN+U can choose the wrong magnetic order, or give one to a crystal that really has none."], "structure": {"cell": {"a": 6.656, "b": 6.807, "c": 6.489}, "sites": [["Ag", "2a", 0, 0, 0], ["Ni", "4l", 0, 0.5, 0.2528], ["Ga", "2d", 0, 0, 0.5], ["F", "4i", 0, 0.3286, 0], ["F", "4j", 0, 0.2915, 0.5], ["F", "8o", 0.2032, 0, 0.2999]], "relaxed_in": "r²SCAN+U (U = 2.4 eV on Ni)", "starting_structure": "a calculated one from the Alexandria database"}, "values": {"band_gap_eV": 3.33, "gap_type": "indirect", "valence_top_at": "zone-boundary point k = (0.5, 0.5, 0.5)", "conduction_bottom_at": "Γ", "least_direct_gap_eV": 3.71, "least_direct_gap_at": "Γ", "sizes_of_the_largest_moments_within_atomic_spheres_μB": {"Ni": 1.76}}, "ground_state": {"method": "r²SCAN+U", "program": "dft", "energy_above_hull_meV_per_atom": 85, "band_gap_eV": 1.83, "magnetic_order": "antiferromagnetic"}, "run_times": {"this_property": ["HSE06 single point with band energies (12 atoms, 64 k-points, bands at 3 k-points, spin-polarised): 41 s on 16 vCPUs (AMD EPYC)."]}}